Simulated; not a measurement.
{"formula": "ScRuGa", "space_group": "P-62m", "property": "orbital make-up of the electronic states", "method": {"name": "r²SCAN, with Löwdin's projections of the states", "program": "our DFT code", "known_error": "In our tests on 61 crystals, our DFT code and VASP agreed within 0.05 eV on a centre and 1 point on a share nine times in ten, but another choice of orbitals often changes a share by 10 to 60% of itself, and typically moves a centre by 0.1 eV, or by 0.3 for an early metal's d and 0.7 for a metal's p."}, "notes": ["Our DFT code projects the states on free atoms' orbitals, made orthogonal by Löwdin's method, and our own script averages over energy, so counts and shares are approximate.", "A shell's centre is the mean energy of the middle 80% of its filled states, over all its element's atoms, and its marks are the means around their 10% and 90% points. Its count includes its share of the bonds, so a formally empty shell has one too.", "Energies are from the Fermi level, and states are counted down to −12 eV, or −17 for Sc 3d, Ga 4s and Ga 4p. A shell may have gaps between its marks, so its centre is a mean and needn't be a level. Weight in a distant band can pull a mark far out, and the centre too.", "Densities of states are of both spins, and are converged to about 5%, except beside narrow peaks and in dips. Those at the Fermi level are averaged over about 0.1 eV, so beside a steep edge they take in its tail.", "The rest of the states lies in shells that aren't named, such as most elements' outer s, or in no orbital, as between the atoms. Most metals' empty p shells aren't projected on, so their neighbours' counts and shares take in part of that weight.", "The d shell of Sc is wide enough to take in part of the neighbours' states, so its weight in the filled states and at the Fermi level can be too high."], "structure": {"cell": {"a": 7.213, "c": 3.285}, "sites": [["Sc", "3f", 0.3862, 0, 0], ["Ru", "1a", 0, 0, 0], ["Ru", "2d", "1/3", "2/3", 0.5], ["Ga", "3g", 0.7207, 0, 0.5]], "relaxed_in": "r²SCAN", "starting_structure": "a calculated one from the Open Quantum Materials Database"}, "values": {"filled_shells": {"Sc 3d": {"electrons_per_atom": 1.8, "centre_eV": -2.14, "lower_mark_eV": -5.2, "upper_mark_eV": -0.5}, "Ru 4d": {"electrons_per_atom": 7.6, "centre_eV": -2.07, "lower_mark_eV": -3.8, "upper_mark_eV": -1.0}, "Ga 4s": {"electrons_per_atom": 1.2, "centre_eV": -6.84, "lower_mark_eV": -8.4, "upper_mark_eV": -2.8}, "Ga 4p": {"electrons_per_atom": 2.1, "centre_eV": -2.99, "lower_mark_eV": -5.6, "upper_mark_eV": -0.7}}, "states_at_the_fermi_level_per_eV_per_atom": 0.66, "mean_states_per_eV_per_atom_in_ranges_from_the_fermi_level": {"−1.5 to 0 eV": 0.75, "−0.3 to 0 eV": 0.5, "0 to 0.3 eV": 0.8, "0 to 1.5 eV": 0.57}, "shares_at_the_fermi_level_percent": {"Ru 4d": 32, "Ga 4p": 29, "Sc 3d": 28, "Ga 4s": 3, "the rest": 8}, "states_at_the_fermi_level_per_eV_per_atom_of_its_element": {"Sc 3d": 0.56, "Ru 4d": 0.63, "Ga 4s": 0.05, "Ga 4p": 0.58}}, "ground_state": {"method": "r²SCAN", "program": "our DFT code", "energy_above_hull_meV_per_atom": 64, "magnetic_order": "none"}, "notes_on_the_results": {"notes": ["Within 1.5 eV of the Fermi level the density of states, per eV and atom and averaged over about 0.1 eV, is highest (1.40) at the lower end of that range. Within 1.5 eV of the Fermi level it is lowest (0.24) at +1.25 eV.", "The remaining notes are on the crystal's structure and ground state.", "The crystal lies 64 meV per atom above another structure of this formula, one built by analogy with a form of ScRuSi, in space group P-62m too but with its atoms arranged differently."]}, "run_times": {"this_property": ["Our DFT code, r²SCAN single point with density of states (9 atoms, 396 k-points, 2,420-point k-mesh for the density of states): 49 s on 16 vCPUs (Intel Xeon)."]}}